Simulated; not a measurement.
{"formula": "Zr6Zn5Sn", "space_group": "Immm", "property": "relaxed structure and formation energy", "method": {"name": "r²SCAN", "program": "dft", "known_error": "On alloys and other crystals with few anions or none in our tests, it missed measured formation enthalpies by 0.05 eV per atom and volumes by 1.5% on average. Its competing phases and elements may have used any of our builds. Put on one zero, their energies agreed within 0.13 meV per atom in nine of ten, but about one magnetic run in fifty ended in another state."}, "notes": ["A learned potential took the relaxation's first steps, and DFT finished it. No distortion of lower symmetry was looked for, except any that an order of spins or orbitals brings, so the crystal may be unstable against one.", "The values with spin–orbit coupling rest on a further run, with no atom moved. All the others leave it out.", "The hull is built from a list of measured and predicted phases of these elements, in the same method. Most of those were relaxed by a learned potential and then loosely by DFT, which in a few left the potential's cell as it was.", "In our tests the cohesive energies of 22 transition metals missed by 0.4 eV per atom on average, and a compound carries its elements' errors in proportion.", "The states at the Fermi level are averaged over about 0.1 eV.", "A label such as Zr1 counts that element's sites, in the structure's order.", "The formation energy is relative to ω-Zr (lower in r²SCAN than its usual form), hcp Zn and grey Sn.", "Our list of phases has no other structure of this formula, so none was compared.", "r²SCAN puts grey tin, the reference for Sn, about 0.1 eV per atom too far below white tin, the metal (against the real difference in Mehl et al., arXiv:2010.07168). So a metal's formation energy can be about 0.1 eV too high for each Sn atom, as our fit to measured intermetallics also finds, with a wide scatter. That changes its energy above the hull only where elemental Sn is a competing phase."], "structure": {"cell": {"a": 4.389, "b": 7.86, "c": 13.193}, "sites": [["Zr", "4g", 0, 0.236, 0], ["Zr", "8l", 0, 0.2562, 0.3317], ["Zn", "2b", 0, 0.5, 0.5], ["Zn", "4i", 0, 0, 0.1714], ["Zn", "4j", 0.5, 0, 0.3308], ["Sn", "2c", 0.5, 0.5, 0]], "relaxed_in": "r²SCAN", "before_relaxation": {"source": "a calculated one from the Alexandria database", "space_group": "Immm", "cell": {"a": 4.379, "b": 8.012, "c": 13.18}, "sites": [["Zr", "4g", 0, 0.2361, 0], ["Zr", "8l", 0, 0.2557, 0.3319], ["Zn", "2b", 0, 0.5, 0.5], ["Zn", "4i", 0, 0, 0.1712], ["Zn", "4j", 0.5, 0, 0.331], ["Sn", "2c", 0.5, 0.5, 0]]}}, "values": {"formation_energy_eV_per_atom": -0.331, "energy_above_hull_meV_per_atom": 76, "cohesive_energy_eV_per_atom": 4.06, "band_gap_eV": 0.0, "states_at_fermi_level_per_eV_per_atom": 0.71, "unenhanced_sommerfeld_coefficient_mJ_per_K2_per_mol_of_atoms": 1.67, "density_g_per_cm3": 7.25, "volume_Å3_per_atom": 18.96, "magnetic_order": "none", "list_of_orders": [{"order": "parallel spins", "energy_meV_per_magnetic_atom": -1.8}, {"order": "no moments", "energy_meV_per_magnetic_atom": 0}], "formation_energy_with_spin_orbit_eV_per_atom": -0.331, "band_gap_with_spin_orbit_eV": 0.0, "states_at_fermi_level_with_spin_orbit_per_eV_per_atom": 0.71, "dimensions_of_bonding": 3, "is_polar": false, "nearest_neighbours_Å": {"Zr–Zn": 2.87, "Zr–Sn": 3.0}, "neighbours": {"Zr1": "6 Zn (2 at 2.87, 2 at 2.92 and 2 at 3.05 Å), 2 Sn at 3.02 Å and 5 Zr (4 at 3.12 and 1 at 3.71 Å)", "Zr2": "7 Zn at 2.88 to 2.98 Å, 1 Sn at 3.00 Å and 4 Zr (2 at 3.08 and 2 at 3.12 Å) [cuboctahedron]", "Zn1": "8 Zr (4 at 2.87 and 4 at 2.93 Å) and 4 Zn at 3.15 Å [cuboctahedron]", "Zn2": "8 Zr (4 at 2.91 and 4 at 2.92 Å) and 4 Zn (2 at 3.04 and 2 at 3.15 Å) [cuboctahedron]", "Zn3": "8 Zr (2 at 2.88, 4 at 2.98 and 2 at 3.05 Å), 2 Zn at 3.04 Å and 2 Sn at 3.13 Å [cuboctahedron]", "Sn": "8 Zr (4 at 3.00 and 4 at 3.02 Å) and 4 Zn at 3.13 Å [cuboctahedron]"}, "lowest_mixture_of_other_formulas": [{"formula": "ZrZn", "space_group": "Pm-3m", "share_of_atoms": 0.667, "formation_energy_eV_per_atom": -0.322, "structure_is_from": "the Materials Project"}, {"formula": "Zr5ZnSn3", "space_group": "P6_3/mcm", "share_of_atoms": 0.25, "formation_energy_eV_per_atom": -0.644, "structure_is_from": "the Materials Project"}, {"formula": "ZrZn2", "space_group": "Fd-3m", "share_of_atoms": 0.083, "formation_energy_eV_per_atom": -0.374, "structure_is_from": "the Materials Project"}], "energy_above_that_mixture_meV_per_atom": 76}, "notes_on_the_results": {"notes": ["This is the lowest state found from eight collinear starts. The list's distances and energies, per magnetic atom, are from rougher runs with fewer k-points, on the structure relaxed from parallel spins. With the full k-points, and relaxed only where that promised a gain, the lowest of them loses its moments. The atoms that count as magnetic here are 2/3 of the Zr."]}, "run_times": {"relaxation_and_ground_state": ["The learned potential PET-MAD, first guess at the structure, which DFT may not use (12 atoms): 9 s on 4 vCPUs (AMD EPYC).", "r²SCAN single point, 10 runs (12 atoms): from 9 s (135 k-points, light settings) to 85 s (135 k-points, spin-polarised, light settings) on 4 vCPUs (AMD EPYC), summing to 4.9 min.", "r²SCAN single point, 6 runs (spin-polarised): from 13 s (24 atoms, 72 k-points, light settings) to 38 s (12 atoms, 384 k-points) on 16 vCPUs (AMD EPYC), summing to 2.5 min.", "r²SCAN relaxation (12 atoms, 192 k-points, 5 steps): 15 s on 16 vCPUs (AMD EPYC).", "r²SCAN single point with band energies (12 atoms, 225 k-points, bands at 176 k-points): 14 s on 16 vCPUs (AMD EPYC).", "r²SCAN single point with density of states (12 atoms, 135 k-points, 1,080-point k-mesh for the density of states): 15 s on 16 vCPUs (AMD EPYC).", "r²SCAN+SOC single point with density of states (12 atoms, 135 k-points, 1,080-point k-mesh for the density of states): 49 s on 16 vCPUs (AMD EPYC).", "Together these used 85 vCPU-minutes."]}}